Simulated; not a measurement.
{"formula": "PtO2", "space_group": "R-3m", "property": "refractive index and optical absorption", "method": {"name": "r²SCAN+rVV10 by independent particles, moved to HSE06's gap, without excitons, local fields, phonons or spin–orbit coupling", "program": "dft", "known_error": "In our tests on 54 crystals with direct gaps over 1.2 eV, it missed the refractive index measured below the gap by 3% on average, while Abbe numbers were about a quarter too high, and absorption near the edge was often only half the measured."}, "notes": ["Local fields would lower the index and the absorption most for light polarised perpendicular to its layers. In our tests on four layered semiconductors, that index less the one within the layers was 0.2 to 0.6 too high, so a large birefringence may be half the real one, and a small one many times too small or of the wrong sign. If p, d or f levels of Pt form a band edge, spin–orbit coupling mixes them, which can brighten a weak or forbidden transition, though not one that parity forbids.", "If this gap lies between the filled and the empty d levels of Pt, excitations within that shell can absorb light far below it.", "The onsets share the error of HSE06's gap. We have no test on such crystals, and in our tests on nine compounds of Pd, Pt or Ir without moments, none an oxide, fluoride or chloride, HSE06 missed the measured gap by 0.3 eV on average, either way.", "Coordinates of k are in the reciprocal axes of the conventional cell.", "The remaining notes are on the crystal's structure and ground state.", "In our tests on compounds of Rh, Ir, Pd, Pt or Au with oxygen or a halogen, the gap in r²SCAN+rVV10 was typically 30 to 50% narrower than HSE06's, which may itself be too wide."], "values": {"refractive_index_at_long_wavelengths": 2.44, "electronic_permittivity": 5.94, "refractive_index_at_589_nm": 2.56, "refractive_index_at_589_nm_by_polarisation": {"across c": 2.76, "along c": 2.08}, "birefringence_at_long_wavelengths": 0.599, "birefringence_at_589_nm": 0.68, "abbe_number": 16, "onset_of_direct_absorption_at_1_per_μm_eV": 3.62, "onset_above_band_gap_eV": 0.49, "onset_of_direct_absorption_at_10_per_μm_eV": 3.98, "direct_absorption_at_589_nm_per_μm": 0, "efficiency_of_an_ideal_solar_cell_0.5_μm_thick_by_direct_absorption_percent": 0.7}, "structure": {"cell": {"a": 3.109, "c": 14.504}, "sites": [["Pt", "3a", 0, 0, 0], ["O", "6c", 0, 0, 0.3983]], "relaxed_in": "r²SCAN+rVV10", "starting_structure": "a calculated one from the Alexandria database"}, "ground_state": {"method": "r²SCAN+rVV10", "program": "dft", "energy_above_hull_meV_per_atom": 116, "magnetic_order": "none"}, "notes_on_the_results": {"notes": ["Every transition is moved up by 1.33 eV, which makes the least direct gap 3.61 eV, as in HSE06. The band gap in HSE06 is 3.13 eV, and without phonons nothing is absorbed between the two.", "The transition across r²SCAN+rVV10's least direct gap, at a point near k = (0, 0.25, 1.14), is weak: its Kane energy 2|p|²/m is 0.19 eV, as a mean over polarisations (0.19 across c and 0.18 along c). The first transition at that point whose mean Kane energy is 1 eV or more lies 2.44 eV higher.", "The polarisations' onsets lie close together: their spread, from where one reaches 1 per μm to where all do, is 0.01 eV.", "Up to 11 eV, the mean ε₂, smoothed by 0.1 eV, has peaks of 7.8 at 4.8 eV, 13 at 6.2 eV, 7.6 at 9.0 eV and 2.5 at 10.5 eV.", "Sunlight (AM1.5G) offers 1.3 mA/cm² above the band gap of 3.13 eV, of which a film 500 nm thick on a mirror, with no reflection at its front, absorbs 0.3 by direct transitions. With only the radiative loss of a perfect absorber with that gap, a film's efficiency would be 0.7%. With so indirect a gap a real film also absorbs with a phonon's help, as silicon does, and could be far more efficient.", "Spin–orbit coupling, which is left out, widens the band gap by 0.06 eV, but hardly changes the least direct one.", "The remaining notes are on the crystal's structure and ground state.", "The crystal lies 116 meV per atom above another structure of this formula, a measured one (COD 1530633) in space group Pnnm."]}, "run_times": {"this_property": ["HSE06 single point with band energies (3 atoms, 256 k-points, bands at 3 k-points): 6 s on 16 vCPUs (AMD EPYC).", "r²SCAN+rVV10 single point with independent-particle optics (3 atoms, 500 k-points, 30 bands, k·p interpolation between the k-points): 13 s on 4 vCPUs (AMD EPYC).", "r²SCAN+rVV10 single point with independent-particle optics (3 atoms, 500 k-points, 1 k-point for the optics, 11 empty bands): 6 s on 4 vCPUs (AMD EPYC).", "Together these used 2.9 vCPU-minutes."]}}